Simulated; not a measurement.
{"what": "the Al 2p and O 1s XPS lines at a defect", "defect": "Al in place of In", "passivant": "H", "place": "1.5 Å into the amorphous In₃GaZn₂O₈ from interface 1, amorphous In₃GaZn₂O₈ under amorphous HfO₂", "stack": "amorphous HfO₂ on amorphous In₃GaZn₂O₈", "model": "The clean cell has 260 atoms and is 11.0 × 11.0 Å in the plane. It repeats 14 Å of amorphous In₃GaZn₂O₈ and 12 Å of amorphous HfO₂, with no vacuum. The periodic stack has 14 Å of amorphous In₃GaZn₂O₈ and 12 Å of amorphous HfO₂, with two abrupt interfaces and no hydrogen. Both glasses were melted and quenched together, with walls to keep their cations from mixing, on the learned potential NEP89, and then annealed on the learned potential PET-MAD, while a restraint kept the layers from polarising along the normal. This one was chosen from 8 that r²SCAN relaxed, by their energies, gaps, built-in fields and odd coordinations. It was quenched as InGaZnO₄, and In then replaced half of the Ga, evenly in depth and on the sites with more neighbours. r²SCAN aged it by keeping whichever of 812 local disturbances lowered it, and relaxed its atoms and its period at a fixed area. The glass rearranged on that replacement, with atoms moving by up to 2.3 Å, so a site may have other neighbours than in the InGaZnO₄ stack. The disorder of so small a cell leaves a built-in field of about 0.4 V/nm in the amorphous In₃GaZn₂O₈, in r²SCAN. It is one model of many possible local structures.", "method": "XPS binding energies by ΔSCF in VASP 6.6.1, with plane waves to 420 eV and PAW potentials, in the screened hybrid HSE06, the meta-GGA r²SCAN and the GGA PBEsol, each self-consistent. A binding energy is the total energy with one core electron taken from one atom, less the ground state's, with the atoms held. The valence electrons relax about the hole. The hole is spherical and has no spin, and the other core electrons are frozen, so there are no multiplets, spin–orbit splittings, satellites or widths. The structures were relaxed beforehand in our DFT code's HSE06. The runs have the one k-point (¼, ¼, ¼). The electron leaves the cell, and the hole's periodic images are removed by this study's own solution of Komsa and Pasquarello's model, with the layers' calculated optical permittivities. That leaves a lone hole at its nearest interface, with the thick layer on each side going on for ever, and with any layer of under 8.5 Å between them as it is. No layer has free carriers. The defect has the lowest form that a search found near its site, from starts that were built by rule or proposed by learned potentials. It's named as it was built, and its bonds show what it became. Only a few of the added and near atoms have a hole. Most near ones were picked for a bond to an added atom or for the largest change of their potential in our DFT code, so they aren't typical. Each charge has the spin that a search for lower electronic states found in our DFT code, and keeps it with the hole. Of the charges that stayed at the defect, those given are up to three that HSE06 has lowest as the Fermi level crosses the upper half of the gap of amorphous In₃GaZn₂O₈, with the one at its top, and the neutral one of a bare O vacancy. None under −4 was tried, and those over +4 only for some impurities and added protons. The defect's own images are removed by that model too, with static permittivities, and its cell is lined up with the clean stack at the far atoms. The PAW files are Al_GW, Ga_d, H, Hf_sv_GW, In_d, O and Zn. VASP's warning from BRMIX comes once, as a charged cell's run starts from neutral atoms' densities, and is harmless there. Where mixing didn't settle, a run went on by direct minimisation, and any error from FEXCP is that first try's.", "known_errors": "Against measurements, this study's HSE06 values (r²SCAN's at metals) were off on average by 0.32 eV (28.4%) in 55 shifts of atoms at interfaces or defects (with the right sign in 50 of the 51 of 0.3 eV or more), 0.33 eV (12.1%) in 16 shifts between layers (with the right sign in 16 of the 16 of 0.3 eV or more) and 0.42 eV (42% of a typical shift of 1 eV) in 38 lines counted from another element's or from a metal's Fermi level. Our marks are 25% with nine right signs in ten for each of the first two groups, and 0.5 eV for the third. By those, the first misses. Without GeO₂'s values, whose miss led us to change Ge's PAW file, the first group was 0.29 eV (26.6%) off, and the first misses. 49 more measured values have no calculated one. A measured peak's assignment to a bonding is itself often inferred, and some were measured on another shell, as Ga's and Ge's 3d. Of the shifts in the first two groups, O's 12 were 0.50 eV (32.1%) off. As a test of the frozen core, HSE06's shifts between gas molecules were set against all-electron ΔSCF in PySCF: Al 2p was, on average over 2 shifts, 0.15 eV (12%) off; O 1s was, on average over 15 shifts, 0.02 eV (1%) off. In r²SCAN, a cell of twice the area moved six shifts in three clean stacks by up to 0.04 eV (4% of a shift of 1 eV), and a 4 × 4 mesh of k-points by up to 0.01. A shift between two layers includes this model's interface dipole. Its error can only be judged from the band offsets, which have the functional's own error too. Over this study's defects the size checks average 0.02, 0.03 and 0.07 eV at charges 0, ±1 and ±2 (about 9, 3 and 6% of the initial-state changes), though far-reaching forms have none. At ±3 and ±4, where few have one, the correction for the defect's images averages 0.4 eV (25%). No higher charge has one, so those are the least sure. ", "conventions": "A shift is positive where the binding energy is higher, and counts from a layer's mean line in the clean stack: O 1s from that of the amorphous In₃GaZn₂O₈ and O 1s from that of the amorphous HfO₂. A mean line is that of the layer's regular inner atoms, with their mean initial state and the mean screening of up to three of them. A shift's initial-state part is that of the core's Kohn–Sham level in the ground state, and its final-state part is the rest, which comes from how the hole is screened. Where both layers have an element, each atom's shift counts from the layer in which it lies. No shift between the two layers is given, since this model's interface dipole is probably far from a real stack's. Each binding energy is calculated as a difference from the same line in a gas, and put on an absolute scale by the measured Al 2p at 79.33 eV in Al(C₅H₇O₂)₃ (as given in Schaaf, Lawrence Berkeley Laboratory preprint LBL-4176, 1975, on an old scale that is probably about 0.2 eV low) and O 1s at 539.9 eV in H₂O (as given in Huang, J. Chem. Theory Comput., 20, 7990, 2024). A shift uses no measured value. The valence edge of amorphous In₃GaZn₂O₈ is its bulk's, at the layer's middle in the clean stack, in each functional's own bands, and a crystal's includes spin–orbit coupling. Its distance from this cell's last filled level is our DFT code's, with r²SCAN's for PBEsol. A measurement from the Fermi level is higher by that level's height over the edge. An IAO charge is an atom's charge in our DFT code's intrinsic atomic orbitals, in HSE06, without the hole. Atoms keep their numbers in the clean stack. A depth counts from the plane that divides two layers, which an interface's own atoms can lie on either side of. Interface 1 is amorphous In₃GaZn₂O₈ under amorphous HfO₂. Interface 2 is amorphous In₃GaZn₂O₈ over amorphous HfO₂. Added atoms follow the last. A change is an atom's binding energy with the defect, less its own in the clean stack. Places in Å count from the defect's centre, with z across the layers.", "mean_lines_of_the_clean_stack": [{"line": "O 1s", "layer": "amorphous In₃GaZn₂O₈", "inner_atoms": 45, "of_which_a_hole_counts_in_the_mean": 3, "shift_eV": "the zero", "O 1s binding energy from the valence edge of amorphous In₃GaZn₂O₈, eV": {"HSE06": 527.84, "r²SCAN": 528.68, "PBEsol": 529.04}, "standard_deviation_of_their_initial_state_shifts_in_PBEsol_eV": 0.3, "slope_of_the_layer's_initial_state_shifts_along_z_in_PBEsol_eV_per_nm": -0.44, "part of the line that is screening by the other layers, in the continuum model, eV": 0.0}, {"line": "O 1s", "layer": "amorphous HfO₂", "inner_atoms": 43, "of_which_a_hole_counts_in_the_mean": 3, "shift_eV": "the zero", "standard_deviation_of_their_initial_state_shifts_in_PBEsol_eV": 0.28, "slope_of_the_layer's_initial_state_shifts_along_z_in_PBEsol_eV_per_nm": 0.06, "part of the line that is screening by the other layers, in the continuum model, eV": 0.0}], "the_same_atoms_in_the_clean_stack": [{"atom": "O109", "place": "1.1 Å into the amorphous HfO₂ from interface 1", "bonds_angstrom": {"Hf171": 1.973, "Zn60": 1.999, "Hf147": 2.302}, "bond_angles_degrees": [78, 128, 148], "iao_charge": -0.95, "O 1s shift, eV": {"HSE06": -0.57, "r²SCAN": -0.52, "PBEsol": -0.53}, "parts_of_PBEsol's_shift_eV": {"initial_state": -0.36, "final_state": -0.17}}, {"atom": "O82", "place": "2.2 Å into the amorphous In₃GaZn₂O₈ from interface 1", "bonds_angstrom": {"Zn58": 1.962, "Ga20": 2.05, "In21": 2.146, "In15": 2.159}, "iao_charge": -0.92, "O 1s shift, eV": {"HSE06": 0.14, "r²SCAN": 0.16, "PBEsol": 0.16}, "parts_of_PBEsol's_shift_eV": {"initial_state": 0.31, "final_state": -0.15}}], "with_the_defect": [{"charge": "+1", "net_spin_moment_mu_B": 0, "place": "0.6 Å into the amorphous In₃GaZn₂O₈ from interface 1", "new_bonds_angstrom": {"O82–Al261": 1.88, "O109–H262": 1.0, "O182–Al261": 1.88, "O195–Al261": 2.0, "O218–Al261": 1.81, "O237–Al261": 1.81}, "broken_bonds_angstrom": {"In9–O218": 2.8, "Ga20–O82": 3.0, "Zn42–O218": 2.84}, "atoms_with_a_hole": [{"atom": "Al261", "which": "added", "place": "1.3 Å into the amorphous In₃GaZn₂O₈ from interface 1", "bonds_angstrom": {"O237": 1.808, "O218": 1.81, "O82": 1.879, "O182": 1.883, "O195": 1.999}, "iao_charge": 1.19, "Al 2p binding energy from the valence edge of amorphous In₃GaZn₂O₈, eV": {"HSE06": 71.58, "r²SCAN": 72.42, "PBEsol": 72.64}}, {"atom": "O109", "which": "bonded to the added H", "place": "1.0 Å into the amorphous HfO₂ from interface 1", "bonds_angstrom": {"H262": 1.001, "Hf171": 2.116, "Zn60": 2.17, "Hf147": 2.556}, "iao_charge": -0.89, "O 1s shift, eV": {"HSE06": 1.19, "r²SCAN": 1.2, "PBEsol": 1.04}, "parts_of_PBEsol's_shift_eV": {"initial_state": 0.64, "final_state": 0.4}, "change_eV": {"HSE06": 1.76, "r²SCAN": 1.72, "PBEsol": 1.57}, "parts_of_PBEsol's_change_eV": {"initial_state": 1.0, "final_state": 0.57}}, {"atom": "O82", "which": "bonded to the added Al", "place": "1.3 Å into the amorphous In₃GaZn₂O₈ from interface 1", "bonds_angstrom": {"Al261": 1.879, "Zn58": 1.942, "In21": 2.112}, "bond_angles_degrees": [98, 115, 136], "iao_charge": -0.99, "O 1s shift, eV": {"HSE06": -0.08, "r²SCAN": -0.04, "PBEsol": -0.03}, "parts_of_PBEsol's_shift_eV": {"initial_state": -0.17, "final_state": 0.14}, "change_eV": {"HSE06": -0.22, "r²SCAN": -0.2, "PBEsol": -0.19}, "parts_of_PBEsol's_change_eV": {"initial_state": -0.48, "final_state": 0.29}}], "near_atoms_angstrom": {"O82": [-0.7, 0.49, -0.75], "Al261": [0.38, -1.05, -0.74], "H262": [-0.38, 1.05, 0.74], "O182": [1.38, -0.53, 0.77], "O237": [-0.99, -1.89, 0.09], "O109": [-0.39, 1.53, 1.61], "Zn58": [0.04, 1.98, -1.76], "In21": [-2.58, -0.45, -0.57], "O218": [0.32, -1.07, -2.54], "Zn55": [2.55, 1.05, 0.56], "O195": [1.67, -2.57, -0.61], "Hf171": [0.62, 0.4, 3.08], "O63": [1.82, 2.75, -0.15], "O259": [-0.93, 3.31, -0.54], "Zn60": [-2.11, 2.64, 0.87], "Hf143": [2.31, -2.25, 1.54], "O250": [2.84, -0.08, -2.3], "Ga20": [-1.23, -0.58, -3.5], "Hf147": [0.45, 3.85, 0.94]}, "PBEsol's initial-state changes of the near atoms' lines, with no hole, eV": {"O82 1s": -0.48, "O182 1s": -0.14, "O237 1s": -0.11, "O109 1s": 1.0, "Zn58 2p": 0.14, "In21 3d": 0.16, "O218 1s": -0.32, "Zn55 2p": 0.08, "O195 1s": 0.07, "Hf171 4f": 0.31, "O63 1s": 0.2, "O259 1s": 0.13, "Zn60 2p": 0.19, "Hf143 4f": 0.13, "O250 1s": -0.05, "Ga20 2p": 0.16, "Hf147 4f": 0.11}}], "agreement_of_the_functionals_on_the_changes": {"margin": 0.1, "all methods": {"on_each_atom's_sign": {"agree": 2, "disagree": 0}, "on_each_pair's_order": {"agree": 1, "disagree": 0}}, "r²SCAN against HSE06": {"on_each_atom's_sign": {"agree": 2, "disagree": 0}, "on_each_pair's_order": {"agree": 1, "disagree": 0}, "mean_difference": -0.01, "mean_absolute_difference_as_percent_of_the_mean_size": 3.0, "mean_absolute_difference_in_changes_between_atoms_as_percent_of_their_mean_size": 3.0}, "PBEsol against HSE06": {"on_each_atom's_sign": {"agree": 2, "disagree": 0}, "on_each_pair's_order": {"agree": 1, "disagree": 0}, "mean_difference": -0.08, "mean_absolute_difference_as_percent_of_the_mean_size": 11.1, "mean_absolute_difference_in_changes_between_atoms_as_percent_of_their_mean_size": 11.1}}, "median minutes for one hole on 32 CPUs, with each functional starting from the last one's orbitals": {"PBEsol": 9.0, "r²SCAN": 8.6, "HSE06": 107.8}, "run_times": ["single points of the ground state in VASP, in PBEsol, then r²SCAN, then HSE06, 2 runs (260 to 261 atoms): 7,499 to 9,295 s each on 32 vCPUs (AMD EPYC).", "single points with a core hole in VASP, in PBEsol, then r²SCAN, then HSE06, 11 runs (260 to 261 atoms): 5,883 to 14,204 s each on 32 vCPUs (AMD EPYC, Intel Xeon)."]}